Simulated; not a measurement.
{"formula": "CuSbS2", "space_group": "Pnma", "property": "lattice thermal conductivity", "of": {"temperature_K": 600}, "method": {"name": "the phonons' Boltzmann equation with three-phonon, four-phonon and isotope scattering, and wave-like tunnelling between branches, on forces from r²SCAN+rVV10", "program": "The DFT code, phono3py 4.13 and FourPhonon 1.3, with our own scripts for the force constants", "known_error": "In our tests near 300 K, some in PBEsol, crystals that were too anharmonic for this method or had imaginary modes came out at 0.3 to 4 times the measured value."}, "notes": ["An element's sites are numbered in the order in which the structure lists them.", "Wavevectors q are in the reciprocal axes of the conventional cell.", "The values leave out spin–orbit coupling.", "The remaining notes are on the crystal's structure and ground state.", "r²SCAN+rVV10 puts Cu's and Ag's filled d levels too high, so such a compound's gap is typically 0.6 to 1.1 eV too narrow, and can close."], "caution": "Some of these results are doubtful; see the notes after them.", "values": {"conductivity_W_per_m_K": null}, "structure": {"cell": {"a": 6.045, "b": 3.772, "c": 14.41}, "sites": [["Cu", "4c", 0.2458, 0.25, 0.1736], ["Sb", "4c", 0.2738, 0.25, 0.9364], ["S", "4c", 0.1216, 0.25, 0.3224], ["S", "4c", 0.378, 0.25, 0.5986]], "relaxed_in": "r²SCAN+rVV10", "starting_structure": "a measured one from the Crystallography Open Database"}, "measured": ["The measured thermal conductivity of the lattice is 1.5 W/(m K), at 300 K (quoted by Skoug, thesis, 2011).", "Defects scatter too, so a real sample's value tends to lie below a perfect crystal's."], "ground_state": {"method": "r²SCAN+rVV10", "program": "dft", "energy_above_hull_meV_per_atom": 2, "magnetic_order": "none"}, "notes_on_the_results": {"notes": ["The conductivity isn't settled, since in displacements as large as thermal motion's at 600 K the cubic forces are 30.5% of the harmonic ones, and we trust force constants of the lattice at rest only up to 30%. The fitted force constants give no imaginary phonon.", "Its phonons' widths are on average 8.0% of their frequencies, where we trust this perturbation theory only up to 8%. The solution itself came to 1.59 W/(m K), as a mean over directions. That and the figures below may be far off, and count as no values. In our tests, crystals that were too anharmonic mostly came out at 0.4 to 0.9 times their measured conductivities, but CuI at 4 times. The force constants were fitted to the forces in 86 randomly displaced supercells, with Born charges found by perturbation theory with r²SCAN.", "By direction, the solution came to 1.58 W/(m K) along a, 2.19 along b and 1.01 along c. Across weak bonds the value is the least sure: in three layered crystals, other random supercells moved it by 11 to 24%, and the ratio of the best direction to the worst by up to 37%.", "The heat capacity is 1.98 MJ/(m³ K). In displacements as large as classical thermal motion's, the cubic forces are 30% of the harmonic ones. The strongest bonds set that figure, which says little of a loosely held atom. Over all the modes, most of which carry little heat, the phonons' widths are on average 8.0% of their frequencies. Four-phonon collisions make 25% of the scattering of those that carry the heat.", "Half of the heat is carried by phonons below 35 cm⁻¹, and nine tenths below 74, in a spectrum that reaches 347. Half is carried by free paths of over 30 nm, in modes that hold 0.51% of the heat capacity. Half is carried by phonons that are faster than 2.0 km/s, and half by those that live longer than 13 ps. These medians follow whichever modes still carry the heat, so more scattering can raise them. Those figures are of the mean over directions. In the worst one, half of the heat is carried by modes that hold 0.16% of the heat capacity, and the carriers' velocities have a median component that way of 1.4 km/s, and their lifetimes a median of 17 ps. In the best, those are 0.50%, 1.7 km/s and 10 ps.", "By frequency, in steps of 20 cm⁻¹ from zero, the shares of the heat are 15, 46, 22, 8, 3 and 2%, with 3% above 120. By branch, counted from the lowest at each wavevector, the first 6 carry 20, 31, 15, 8, 5 and 4%, and the other 42 together 17%.", "These are the 8 modes with the largest shares of the heat on this mesh of 405 wavevectors, each with its number of equivalent wavevectors, its frequency, speed and lifetime, and their joint share: branch 3 at q = (0, 1/15, 0), ×2, 27 cm⁻¹, 4.4 km/s, 30 ps, 4.0%; branch 2 at q = (1/9, 1/15, 0), ×4, 24 cm⁻¹, 2.7 km/s, 41 ps, 3.7%; branch 2 at q = (0, 1/15, 0), ×2, 15 cm⁻¹, 2.5 km/s, 78 ps, 3.3%; branch 2 at q = (1/9, 1/15, 1/3), ×8, 29 cm⁻¹, 2.3 km/s, 23 ps, 3.1%; branch 2 at q = (1/9, 0, 0), ×2, 15 cm⁻¹, 2.3 km/s, 78 ps, 3.0%; branch 3 at q = (1/9, 0, 0), ×2, 29 cm⁻¹, 4.6 km/s, 17 ps, 2.7%; branch 2 at q = (0, 1/15, 1/3), ×4, 23 cm⁻¹, 2.3 km/s, 33 ps, 2.6%; branch 3 at q = (1/9, 1/15, 0), ×4, 37 cm⁻¹, 3.9 km/s, 13 ps, 2.5%. The modes nearest Γ also stand for the longer waves that the mesh misses, so their shares, and those of the lowest frequencies, depend on the mesh. The four-phonon rates are sampled at random, so the lifetime and share of a mode that is scattered mostly that way can be far off.", "It would be 34% higher without four-phonon scattering, the same with one isotope of each element, and the same by relaxation times, which treat every collision as resisting the flow. Tunnelling between modes gives 11% of it, or 0.17 W/(m K), which is left out of the shares of the heat above. Our own correction for the longest sound waves, which phono3py's mesh samples poorly, gives 14% of the conductivity. In grains of 100 nm, whose walls scatter every phonon, it is 1.17 W/(m K), or 74% as much. Of the heat in those grains, tunnelling aside, half is carried below 41 cm⁻¹ and nine tenths below 84, and the lowest three branches carry 56%. With the bulk crystal's tunnelling, the conductivity within such a grain is 1.15 W/(m K) along a, 1.63 along b and 0.74 along c. Tunnelling isn't calculated again for the mean values without four-phonon scattering, with one isotope of each element and in grains, but is held at 0.17 W/(m K).", "By the fitted force constants, the lowest optical mode at Γ is 33 cm⁻¹, moving the atoms mostly along b, with 78% of its kinetic energy on Sb and 15% on S (12% on S1); and the lowest mode of the waves that double the cell, at q = (0, 0, 1/2), is 23 cm⁻¹, moving the atoms mostly along b, with 62% of its kinetic energy on Sb, 21% on S (12% on S1) and 18% on Cu. Under 40 cm⁻¹ the fit can be off by tens of cm⁻¹, and can hide a weak instability.", "At 600 K its phonons are strongly damped. Heat then also shifts their frequencies, which is left out, and can change the value by a third or more.", "A separate calculation of its harmonic spectrum, by frozen waves, found no imaginary mode at its own wavevectors.", "The remaining notes are on the crystal's structure and ground state.", "Learned potentials relaxed some other structures of this formula and put them higher, and DFT didn't calculate them, so one may still be lower."]}, "run_times": {"this_property": ["Drawing of randomly displaced supercells: 2 s on 4 vCPUs (AMD EPYC).", "r²SCAN+rVV10 single point, 90 runs: from 9 s (48 atoms, 5 k-points) to 81 s (80 atoms, 16 k-points) on 16 vCPUs, summing to 34 min.", "r²SCAN DFPT permittivity and Born charges with their ground state (16 atoms, 80 k-points, further k-points of its own for the field's response): 79 s on 16 vCPUs (AMD EPYC).", "phono3py and FourPhonon, phonon Boltzmann transport with three-phonon scattering and randomly sampled four-phonon processes, after a fit of force constants to given forces (16 atoms, 405 three-phonon q-points): 3.4 min on 16 vCPUs (Intel Xeon).", "Together these used 10 vCPU-hours."]}}